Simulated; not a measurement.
{"series": "Responses to fields and strains: HfO2 with n Ba on cation sites and n Mo on cation sites, in a cell of 32 formula units, stress-free", "what_changes": "the number n", "about": "These values are gathered from the members' own records, and the series may have further members that aren't given here. A pair of members is compared in the methods that have both. The methods disagree on it if two put it in opposite orders, each by more than any stated margin, and it's otherwise too close to tell if one is within that margin. Signs are counted likewise. A percentage is null where the mean size is within the margin. Agreement between methods doesn't show that they're right.", "quantities": [{"quantity": "the polar phase's mean static permittivity", "methods_and_checks": ["DFT, for one domain at 0 K, from structures that the learned potential PET-MAD proposed. Each functional has its own relaxations. Against measurements, the static permittivity of stress-free cells in r²SCAN+rVV10 had errors of −31 to +145% (8 values) in HfO2 and its alloys and −11 to +27% (6 values) in ZrO2 and its alloys."], "members": [{"member": "n = 0 (Hf32O64)", "r²SCAN+rVV10": 20.9, "r²SCAN": 21.6, "PBEsol": 22.3, "LDA": 21.1, "HSE06": 20.8}, {"member": "n = 1 (Hf30BaMoO64)", "r²SCAN+rVV10": 23.6, "r²SCAN": 24.9, "PBEsol": 25.1, "LDA": 23.4, "HSE06": 25.9}, {"member": "n = 2 (Hf28Ba2Mo2O64)", "r²SCAN+rVV10": 27.9, "r²SCAN": 31.1, "PBEsol": 29.2, "LDA": 26.6}], "agreement": {"margin": 0.3, "all methods": {"on_each_member's_sign": {"agree": 3, "disagree": 0}, "on_each_pair's_order": {"agree": 3, "disagree": 0}}, "r²SCAN against r²SCAN+rVV10": {"on_each_member's_sign": {"agree": 3, "disagree": 0}, "on_each_pair's_order": {"agree": 3, "disagree": 0}, "mean_difference": 1.73, "mean_absolute_difference_as_percent_of_the_mean_size": 7.2, "mean_absolute_difference_in_changes_between_members_as_percent_of_their_mean_size": 35.7}, "PBEsol against r²SCAN+rVV10": {"on_each_member's_sign": {"agree": 3, "disagree": 0}, "on_each_pair's_order": {"agree": 3, "disagree": 0}, "mean_difference": 1.4, "mean_absolute_difference_as_percent_of_the_mean_size": 5.8, "mean_absolute_difference_in_changes_between_members_as_percent_of_their_mean_size": 2.9}, "LDA against r²SCAN+rVV10": {"on_each_member's_sign": {"agree": 3, "disagree": 0}, "on_each_pair's_order": {"agree": 3, "disagree": 0}, "mean_difference": -0.433, "mean_absolute_difference_as_percent_of_the_mean_size": 2.3, "mean_absolute_difference_in_changes_between_members_as_percent_of_their_mean_size": 21.4}, "HSE06 against r²SCAN+rVV10": {"on_each_member's_sign": {"agree": 2, "disagree": 0}, "on_each_pair's_order": {"agree": 1, "disagree": 0}, "mean_difference": 1.1, "mean_absolute_difference_as_percent_of_the_mean_size": 5.4, "mean_absolute_difference_in_changes_between_members_as_percent_of_their_mean_size": 88.9}}}, {"quantity": "the polar phase's e33, in C/m²", "methods_and_checks": ["DFT, for one domain at 0 K, from structures that the learned potential PET-MAD proposed. Each functional has its own relaxations. Signs are for an axis along the polarisation, as counted from the fluorite structure. This quantity wasn't checked against measurements in HfO2 or ZrO2."], "members": [{"member": "n = 0 (Hf32O64)", "r²SCAN+rVV10": -1.4, "r²SCAN": -1.27, "PBEsol": -1.34, "LDA": -1.47, "HSE06": -1.3}, {"member": "n = 1 (Hf30BaMoO64)", "r²SCAN+rVV10": -1.7, "r²SCAN": -1.72, "PBEsol": -1.6, "LDA": -1.69, "HSE06": -2.64}, {"member": "n = 2 (Hf28Ba2Mo2O64)", "r²SCAN+rVV10": -2.33, "r²SCAN": -2.6, "PBEsol": -2.06, "LDA": -1.97}], "agreement": {"margin": 0.015, "all methods": {"on_each_member's_sign": {"agree": 3, "disagree": 0}, "on_each_pair's_order": {"agree": 3, "disagree": 0}}, "r²SCAN against r²SCAN+rVV10": {"on_each_member's_sign": {"agree": 3, "disagree": 0}, "on_each_pair's_order": {"agree": 3, "disagree": 0}, "mean_difference": -0.0533, "mean_absolute_difference_as_percent_of_the_mean_size": 7.7, "mean_absolute_difference_in_changes_between_members_as_percent_of_their_mean_size": 43.0}, "PBEsol against r²SCAN+rVV10": {"on_each_member's_sign": {"agree": 3, "disagree": 0}, "on_each_pair's_order": {"agree": 3, "disagree": 0}, "mean_difference": 0.143, "mean_absolute_difference_as_percent_of_the_mean_size": 7.9, "mean_absolute_difference_in_changes_between_members_as_percent_of_their_mean_size": 22.6}, "LDA against r²SCAN+rVV10": {"on_each_member's_sign": {"agree": 3, "disagree": 0}, "on_each_pair's_order": {"agree": 3, "disagree": 0}, "mean_difference": 0.1, "mean_absolute_difference_as_percent_of_the_mean_size": 8.1, "mean_absolute_difference_in_changes_between_members_as_percent_of_their_mean_size": 46.2}, "HSE06 against r²SCAN+rVV10": {"on_each_member's_sign": {"agree": 2, "disagree": 0}, "on_each_pair's_order": {"agree": 1, "disagree": 0}, "mean_difference": -0.42, "mean_absolute_difference_as_percent_of_the_mean_size": 33.5, "mean_absolute_difference_in_changes_between_members_as_percent_of_their_mean_size": 346.7}}}, {"quantity": "the polar phase's d33 with its plane clamped, in pm/V", "methods_and_checks": ["DFT, for one domain at 0 K, from structures that the learned potential PET-MAD proposed. Each functional has its own relaxations. Signs are for an axis along the polarisation, as counted from the fluorite structure. This quantity wasn't checked against measurements in HfO2 or ZrO2."], "members": [{"member": "n = 0 (Hf32O64)", "r²SCAN+rVV10": -3.42, "r²SCAN": -3.1, "PBEsol": -3.42, "LDA": -3.64, "HSE06": -3.11}, {"member": "n = 1 (Hf30BaMoO64)", "note": "Its own record lists a doubt. The polar phase's softest strain has a modulus of 86 GPa in r²SCAN+rVV10, 75 GPa in r²SCAN, 79 GPa in PBEsol, 88 GPa in LDA and 43 GPa in HSE06, so the constants d that involve it are uncertain.", "r²SCAN+rVV10": -4.73, "r²SCAN": -4.75, "PBEsol": -4.6, "LDA": -4.76, "HSE06": -8.36}, {"member": "n = 2 (Hf28Ba2Mo2O64)", "note": "Its own record lists a doubt. The polar phase's softest strain has a modulus of 65 GPa in r²SCAN+rVV10, 42 GPa in r²SCAN, 61 GPa in PBEsol and 74 GPa in LDA, so the constants d that involve it are uncertain.", "r²SCAN+rVV10": -6.95, "r²SCAN": -8.1, "PBEsol": -6.25, "LDA": -5.85}], "agreement": {"margin": 0.05, "all methods": {"on_each_member's_sign": {"agree": 3, "disagree": 0}, "on_each_pair's_order": {"agree": 3, "disagree": 0}}, "r²SCAN against r²SCAN+rVV10": {"on_each_member's_sign": {"agree": 3, "disagree": 0}, "on_each_pair's_order": {"agree": 3, "disagree": 0}, "mean_difference": -0.283, "mean_absolute_difference_as_percent_of_the_mean_size": 9.9, "mean_absolute_difference_in_changes_between_members_as_percent_of_their_mean_size": 41.6}, "PBEsol against r²SCAN+rVV10": {"on_each_member's_sign": {"agree": 3, "disagree": 0}, "on_each_pair's_order": {"agree": 3, "disagree": 0}, "mean_difference": 0.277, "mean_absolute_difference_as_percent_of_the_mean_size": 5.5, "mean_absolute_difference_in_changes_between_members_as_percent_of_their_mean_size": 19.8}, "LDA against r²SCAN+rVV10": {"on_each_member's_sign": {"agree": 3, "disagree": 0}, "on_each_pair's_order": {"agree": 3, "disagree": 0}, "mean_difference": 0.283, "mean_absolute_difference_as_percent_of_the_mean_size": 8.9, "mean_absolute_difference_in_changes_between_members_as_percent_of_their_mean_size": 37.4}, "HSE06 against r²SCAN+rVV10": {"on_each_member's_sign": {"agree": 2, "disagree": 0}, "on_each_pair's_order": {"agree": 1, "disagree": 0}, "mean_difference": -1.66, "mean_absolute_difference_as_percent_of_the_mean_size": 48.3, "mean_absolute_difference_in_changes_between_members_as_percent_of_their_mean_size": 300.8}}}, {"quantity": "the tetragonal phase's mean static permittivity", "methods_and_checks": ["DFT, for one domain at 0 K, from structures that the learned potential PET-MAD proposed. Each functional has its own relaxations. Against measurements, the static permittivity of stress-free cells in r²SCAN+rVV10 had errors of −31 to +145% (8 values) in HfO2 and its alloys and −11 to +27% (6 values) in ZrO2 and its alloys."], "members": [{"member": "n = 0 (Hf32O64)", "r²SCAN+rVV10": 79.6, "r²SCAN": 122.1, "PBEsol": 85.4, "LDA": 56.2, "HSE06": 81.3}, {"member": "n = 1 (Hf30BaMoO64)", "note": "In every method the tetragonal cell has distorted with the cell's own period, and only 57 to 73% of the Hf and Zr that could have eight bonds keep them. That can halve its permittivity. The tetragonal phase's ions don't respond linearly to fields of ±1 MV/cm in r²SCAN+rVV10, so its linear values may hold only for much smaller ones.", "r²SCAN+rVV10": 47.2, "r²SCAN": 54.3, "PBEsol": 46.3, "LDA": 74.8, "HSE06": 46.0}, {"member": "n = 2 (Hf28Ba2Mo2O64)", "note": "In every method the tetragonal cell has distorted with the cell's own period, and only 46 to 50% of the Hf and Zr that could have eight bonds keep them. That can halve its permittivity.", "r²SCAN+rVV10": 33.7, "r²SCAN": 33.9, "PBEsol": 36.3, "LDA": 37.0, "HSE06": 32.7}], "agreement": {"margin": 0.6, "all methods": {"on_each_member's_sign": {"agree": 3, "disagree": 0}, "on_each_pair's_order": {"agree": 2, "disagree": 1}}, "r²SCAN against r²SCAN+rVV10": {"on_each_member's_sign": {"agree": 3, "disagree": 0}, "on_each_pair's_order": {"agree": 3, "disagree": 0}, "mean_difference": 16.6, "mean_absolute_difference_as_percent_of_the_mean_size": 31.0, "mean_absolute_difference_in_changes_between_members_as_percent_of_their_mean_size": 92.2}, "PBEsol against r²SCAN+rVV10": {"on_each_member's_sign": {"agree": 3, "disagree": 0}, "on_each_pair's_order": {"agree": 3, "disagree": 0}, "mean_difference": 2.5, "mean_absolute_difference_as_percent_of_the_mean_size": 5.8, "mean_absolute_difference_in_changes_between_members_as_percent_of_their_mean_size": 14.6}, "LDA against r²SCAN+rVV10": {"on_each_member's_sign": {"agree": 3, "disagree": 0}, "on_each_pair's_order": {"agree": 2, "disagree": 1}, "mean_difference": 2.5, "mean_absolute_difference_as_percent_of_the_mean_size": 33.8, "mean_absolute_difference_in_changes_between_members_as_percent_of_their_mean_size": 111.1}, "HSE06 against r²SCAN+rVV10": {"on_each_member's_sign": {"agree": 3, "disagree": 0}, "on_each_pair's_order": {"agree": 3, "disagree": 0}, "mean_difference": -0.167, "mean_absolute_difference_as_percent_of_the_mean_size": 2.4, "mean_absolute_difference_in_changes_between_members_as_percent_of_their_mean_size": 6.3}}}, {"quantity": "the monoclinic phase's mean static permittivity", "methods_and_checks": ["DFT, for one domain at 0 K, from structures that the learned potential PET-MAD proposed. Each functional has its own relaxations. Against measurements, the static permittivity of stress-free cells in r²SCAN+rVV10 had errors of −31 to +145% (8 values) in HfO2 and its alloys and −11 to +27% (6 values) in ZrO2 and its alloys."], "members": [{"member": "n = 0 (Hf32O64)", "r²SCAN+rVV10": 17.3, "r²SCAN": 17.6, "PBEsol": 18.2, "LDA": 17.5, "HSE06": 17.0}, {"member": "n = 1 (Hf30BaMoO64)", "r²SCAN+rVV10": 18.9, "r²SCAN": 19.5, "PBEsol": 20.0, "LDA": 19.0, "HSE06": 19.3}, {"member": "n = 2 (Hf28Ba2Mo2O64)", "r²SCAN+rVV10": 22.7, "r²SCAN": 23.2, "PBEsol": 24.0, "LDA": 22.2, "HSE06": 22.4}], "agreement": {"margin": 0.2, "all methods": {"on_each_member's_sign": {"agree": 3, "disagree": 0}, "on_each_pair's_order": {"agree": 3, "disagree": 0}}, "r²SCAN against r²SCAN+rVV10": {"on_each_member's_sign": {"agree": 3, "disagree": 0}, "on_each_pair's_order": {"agree": 3, "disagree": 0}, "mean_difference": 0.467, "mean_absolute_difference_as_percent_of_the_mean_size": 2.4, "mean_absolute_difference_in_changes_between_members_as_percent_of_their_mean_size": 5.6}, "PBEsol against r²SCAN+rVV10": {"on_each_member's_sign": {"agree": 3, "disagree": 0}, "on_each_pair's_order": {"agree": 3, "disagree": 0}, "mean_difference": 1.1, "mean_absolute_difference_as_percent_of_the_mean_size": 5.6, "mean_absolute_difference_in_changes_between_members_as_percent_of_their_mean_size": 7.4}, "LDA against r²SCAN+rVV10": {"on_each_member's_sign": {"agree": 3, "disagree": 0}, "on_each_pair's_order": {"agree": 3, "disagree": 0}, "mean_difference": -0.0667, "mean_absolute_difference_as_percent_of_the_mean_size": 1.4, "mean_absolute_difference_in_changes_between_members_as_percent_of_their_mean_size": 13.0}, "HSE06 against r²SCAN+rVV10": {"on_each_member's_sign": {"agree": 3, "disagree": 0}, "on_each_pair's_order": {"agree": 3, "disagree": 0}, "mean_difference": -0.0667, "mean_absolute_difference_as_percent_of_the_mean_size": 1.7, "mean_absolute_difference_in_changes_between_members_as_percent_of_their_mean_size": 13.0}}}]}